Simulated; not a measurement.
{"step": "Al(CH3)3* → Al(CH3)2* + CH3*", "face": "Al₃Ti(110)", "about": "Part of a network of reactions for the thermal atomic layer deposition of Al3Ti on itself. The slab was cut from the crystal at rev-vdW-DF2's lattice (a = 3.833, c = 8.610 Å), and is 8.1 Å thick, with its lowest 57% of atoms held and Al outermost. In rev-vdW-DF2 it had the lowest surface energy of 23 endings of 9 low-index faces that aren't polar, each in its smallest cell, at chemical potentials midway between those of the film's equilibria with its two neighbouring solids. In rev-vdW-DF2's tests of this slab with Cl, CO and an adatom, a finer k-mesh than the energies' moved an energy of adsorption by up to 0.03 eV (1.9%), a wider cell (where the site was the same) by 0.007 eV (0.5%), and more held layers by 0.07 eV (4.5%), where the percentages are of those energies' mean size.", "method": "Plane-wave PAW DFT in our DFT code. rev-vdW-DF2 made the structures and vibrations, from starts that learned potentials proposed, and r²SCAN+rVV10, optB88-vdW and RPBE are single points on those structures. optB88-vdW is close kin to rev-vdW-DF2, so their agreement shows little, and RPBE has no dispersion, so it binds large fragments too weakly. A star marks what is adsorbed. Each fragment is alone in its cell on a clean face, where a film that grows is crowded and rough. Energies are electronic, with no zero-point energy unless they say so. The slab is Al66Ti18, with its lowest 48 atoms held, in a cell of 1.40 nm² by 25 Å, with a dipole correction. Its k-mesh is 2×2 shifted for structures and 3×3 shifted for energies, which are extrapolated from a Gaussian smearing of 0.2 eV. Each energy had a search for lower electronic states. rev-vdW-DF2's also tested for a magnet, and the other methods have spin only where it found one. Wavenumbers are with the slab held still, so by the reduced mass the stretch of a bond to one of its atoms is too low, by up to about half where that atom is much the lighter. Reactants and products are each at their lowest found, and apart, from runs that aren't among those timed here. For a metal complex that any cycle doses, a whole silane, H2, O2, O3 and N2O, that is only among the forms in which it lands from the gas. Free molecules and solids were relaxed in rev-vdW-DF2 too, in cells and meshes of their own, and each method has one cutoff for them and the slab. Atoms count as bonded within 1.22 times the sum of their covalent radii plus 0.1 Å, and hollows of different stacking aren't told apart.", "search": "The learned potential PET-MAD began 18 scans and 40 guesses with the bonds half made, and refined the lowest, which it also tried at 24 other places. Another learned potential climbed from 32 copies of the lowest tops. DFT tried 3 of the lowest paths, and a lower one may exist. Moves between sites and conformers are taken to be faster than the step. One calculator jumped between all these structures, which is the likely cause of any warning on its trajectory's energy.", "known_errors": ["Against 15 barriers of small molecules on Ru, Rh, Ir and NiAl, derived from measurements (three are those of functionals that match molecular beams, one of them RPBE), the mean absolute error was 0.41 eV (46% of the mean size) in rev-vdW-DF2, 0.50 (55%) in r²SCAN+rVV10, 0.35 (39%) in optB88-vdW and 0.16 (18%) in RPBE. On average rev-vdW-DF2 put the 7 from the gas 0.56 eV (77%) too low, the 5 splittings on the surface 0.29 eV (31%) too low and the 3 recombinations 0.28 eV (22%) too high. In rev-vdW-DF2, 29 differences between them of over 0.2 eV (0.87 on average) were 58% off, and 86% had the right sign. So rev-vdW-DF2 missed our pass mark (0.2 eV and 25%, with differences under 50% off and 85% right in sign). RPBE met it. Trends between faces are barely tested. No measured case had a halogen, a precursor or a large ligand, or was on Mo or a silicide.", "In all 26 whole reactions that were checked against tabulated enthalpies (of metal halides, carbonyls and RuO₄), all four methods put the way from the gaseous precursor to the film too far uphill, by a mean 1.6 to 1.9 eV a molecule (47% to 57% of the mean size). Their spread doesn't show this error, and how it's shared among the steps is unknown.", "A random 162 steps were searched again on PET-MAD alone, about three times as hard and from another seed. In rev-vdW-DF2 its top was over 0.1 eV lower (about 14% of a typical barrier) in 24, and that much higher in 11. Only 10 of the lower ones were converged saddles that lead to the products, and those were at most 0.5 eV lower.", "As a test of the program alone, VASP made r²SCAN+rVV10 single points on the same structures for 1099 steps of smaller fragments without spin. Its barriers differed from our DFT code's by a mean 0.004 eV (0.6% of their mean size), and by at most 0.03."], "outcome": "On the lowest proposed path DFT found no saddle, and its start relaxed straight to the products. The top is no stationary point: DFT relaxed it with its reacting coordinates held where PET-MAD's path was highest, and with springs on any other bond within the adsorbate that was about to part.", "top_above_the_reactants_eV": {"rev-vdW-DF2": -0.04, "r²SCAN+rVV10": 0.05, "optB88-vdW": -0.07, "RPBE": -0.06, "range": "0.12 eV, of values near zero (0.12 eV without RPBE)"}, "top_above_the_free_molecule_eV": {"rev-vdW-DF2": -0.98, "r²SCAN+rVV10": -1.07, "optB88-vdW": -0.96, "RPBE": -0.11, "range": "0.96 eV, 123% of their mean size (0.11 eV without RPBE)", "signs": "agree"}, "reaction_energy_eV": {"rev-vdW-DF2": -0.08, "r²SCAN+rVV10": 0.03, "optB88-vdW": -0.13, "RPBE": -0.25, "range": "0.28 eV, 229% of their mean size (0.16 eV without RPBE)", "signs": "too near zero to tell"}, "rates": {"about": "By transition-state theory, at kT/h over the highest in free energy of the top and the two sides, with no tunnelling, diffusion or count of equivalent paths. Where two fragments meet, a constant is per site, and is to be multiplied by both coverages. The adsorbate's atoms vibrate harmonically on a rigid slab, with imaginary modes and those under 50 cm⁻¹ raised to that, which understates the entropy of what is loosely bound.", "°C": [200, 300, 400], "forward": {"rev-vdW-DF2_zero_point_change_to_the_top_eV": -0.02, "rev-vdW-DF2_prefactor_over_the_top_at_300_°C_per_s": "9.3e+12", "log10_rate_constant_per_s": {"rev-vdW-DF2": [13.0, 13.1, 13.1], "r²SCAN+rVV10": [12.6, 12.7, 12.8], "optB88-vdW": [13.0, 13.1, 13.1], "RPBE": [13.0, 13.1, 13.1], "range": [0.4, 0.4, 0.3], "range_without_RPBE": [0.4, 0.4, 0.3]}}, "backward": {"rev-vdW-DF2_zero_point_change_to_the_top_eV": 0.0, "rev-vdW-DF2_prefactor_over_the_top_at_300_°C_per_s": "2.7e+11", "log10_rate_constant_per_s": {"rev-vdW-DF2": [10.3, 10.6, 10.8], "r²SCAN+rVV10": [11.2, 11.3, 11.3], "optB88-vdW": [9.8, 10.1, 10.4], "RPBE": [8.6, 9.1, 9.5], "range": [2.6, 2.2, 1.8], "range_without_RPBE": [1.4, 1.2, 0.9]}}, "from_the_gas": {"about": "Of an ideal gas that is trapped at every collision, and then either leaves or takes this step, on 15 sites a nm².", "collisions_per_site_and_s_at_10_Pa": [9500.0, 8600.0, 8000.0], "log10_chance_per_collision": {"rev-vdW-DF2": [0.0, 0.0, 0.0], "r²SCAN+rVV10": [0.0, 0.0, 0.0], "optB88-vdW": [0.0, 0.0, 0.0], "RPBE": [-5.3, -5.2, -5.0], "range": [5.3, 5.2, 5.0], "range_without_RPBE": [0.0, 0.0, 0.0]}}}, "in_rev-vdW-DF2": {"apart": {"Al(CH3)3*": "Al to 2 Al and 1 Ti; C to 1 Al (×2)", "Al(CH3)2*": "Al to 4 Al and 1 Ti", "CH3*": "C to 1 Al"}, "along_the_path": {"top": {"eV_against_the_top_on_the_structures_mesh": 0.0, "parting_Al1–C6_Å": 2.85, "bonded": "Al to 4 Al and 1 Ti; C to 1 Al"}, "after": {"eV_against_the_top_on_the_structures_mesh": -0.24, "parting_Al1–C6_Å": 3.26, "bonded": "Al to 4 Al and 1 Ti; C to 1 Al (×2)"}}, "at_the_top": {"bonds_to_the_slab_Å": {"Al1–Ti(s)": [2.85], "Al1–Al(s)": [2.88, 2.88, 3.0, 3.12], "C6–Al(s)": [2.04]}, "own_bonds_Å": {"Al1–C2": 2.03, "Al1–C10": 2.0}, "bader_charge_e": -0.8, "bader_charges_e": {"Al1": 1.44, "C2": -0.72, "C6": -0.72, "C10": -0.7}, "work_function_eV": {"clean": 4.3, "with_it": 4.39}, "d_band_centre_of_the_bonded_atoms_when_clean_eV": 1.23, "largest_move_of_a_slab_atom_Å": 0.29, "wavenumbers_cm-1": "38 62 77 84 94 122 144 149 153 183 196 227 425 513 554 566 585 599 626 641 690 1163 1165 1174 1378 1386 1390 1393 1396 1407 2894 2908 2913 2951 2974 2983 2991 2993 3006", "structure_Å": "Al1 0.00 0.00 1.57; C2 1.49 -0.88 2.63; H3 2.51 -0.59 2.36; H4 1.30 -0.54 3.66; H5 1.46 -1.99 2.68; C6 1.37 2.39 2.33; H7 2.30 1.96 2.71; H8 1.41 3.48 2.48; H9 0.54 2.02 2.96; C10 -1.56 0.18 2.80; H11 -1.39 0.96 3.56; H12 -1.67 -0.77 3.34; H13 -2.52 0.40 2.31; Ti(s) -0.11 0.09 -1.28; Al(s) -1.48 -2.06 -0.04; Al(s) 1.27 2.25 0.29; Al(s) 1.28 -2.04 -0.02; Al(s) -1.48 2.20 -0.06"}}, "notes": ["Past the top further bonds part, to give Al(CH3)* + 2 CH3*, so the path doesn't end at the equation's products, and any backward rate follows only from detailed balance.", "In rev-vdW-DF2, optB88-vdW, RPBE the top lies below the reactants or the products, so the barrier is only the rise to the higher of those."], "run_times": ["a search for a fragment's poses with the learned potential PET-MAD (97 atoms): 842 s on 16 vCPUs (AMD EPYC).", "a search for a step's saddles with the learned potential PET-MAD (97 atoms): 776 s on 16 vCPUs (Intel Xeon).", "rev-vdW-DF2 search for a saddle and its ends in our DFT code, with the learned potential PET-MAD choosing the steps, 2 runs (97 atoms): 510 to 544 s each on 16 vCPUs (AMD EPYC).", "rev-vdW-DF2 relaxation of a slab in our DFT code (84 atoms): 22 s on 16 vCPUs (AMD EPYC).", "rev-vdW-DF2 single point on a slab in our DFT code, with a search for lower electronic states, 3 runs (84 to 97 atoms): 16 to 363 s each on 16 vCPUs (AMD EPYC, Intel Xeon).", "r²SCAN+rVV10 single point on a slab in our DFT code, with a search for lower electronic states, 2 runs (84 to 97 atoms): 87 to 123 s each on 16 vCPUs (AMD EPYC).", "optB88-vdW single point on a slab in our DFT code, with a search for lower electronic states, 2 runs (84 to 97 atoms): 23 to 41 s each on 16 vCPUs (AMD EPYC).", "RPBE single point on a slab in our DFT code, with a search for lower electronic states, 2 runs (84 to 97 atoms): 21 to 31 s each on 16 vCPUs (AMD EPYC).", "searches for saddles and their ends with a learned potential, and not DFT (97 atoms): 30 s on one shared H100.", "rev-vdW-DF2 force constants of an adsorbate by finite differences in our DFT code, 3 runs (97 atoms): 320 to 853 s each on 16 vCPUs (AMD EPYC, Intel Xeon)."]}